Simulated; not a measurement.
{"series": "exchange with a surface group, as the face changes (reaction: P(SiH₃)₃(g) + Cl* → P(SiH₃)₂* + SiH₃Cl(g); crystal: Ge; cover of the other sites: Cl; at a surface Ge atom)", "what_changes": "the face", "about": "These values are gathered from the members' own records, and the series may have further members that aren't given here. A pair of members is compared in the methods that have both. The methods disagree on it if two put it in opposite orders, each by more than any stated margin, and it's otherwise too close to tell if one is within that margin. Signs are counted likewise. A percentage is null where the mean size is within the margin. Agreement between methods doesn't show that they're right.", "quantities": [{"quantity": "the barrier from the lowest earlier minimum on the surface to the saddle, in eV", "methods_and_checks": ["Plane-wave PAW DFT on slabs in the DFT code, with no zero-point terms. A learned potential proposed the structures, r²SCAN+rVV10 converged them, and any other method is a single point on those. This sort of step hasn't been checked against measurements. Where 17 of our saddles' energies from the gas were set against experiments, mostly for small molecules on silicon and metals, r²SCAN+rVV10 was off by 0.38 eV on average (70% of their mean size), and too low in 16. On the same structures the error was 0.30 eV (55%) in rev-vdW-DF2, 0.28 eV (51%) in RPBE. RPBE has no dispersion term, so can put a state that dispersion binds, as it does a large adsorbed molecule, far too high. The methods' agreement is therefore also counted without it. A value “on a cluster” is a hybrid's on the slab, corrected to the named method on a cluster that is cut from it, and so isn't independent of that hybrid's."], "members": [{"member": "(001)-2×1", "note": "Its own record lists a doubt.", "r²SCAN+rVV10": 0.64, "CCSD(T) on a cluster": 0.55, "HSE06-D3(BJ)": 0.49, "rev-vdW-DF2": 0.67, "RPBE": 1.64, "ωB97M-V": 0.57}, {"member": "(110)", "r²SCAN+rVV10": 2.35, "CCSD(T) on a cluster": 2.41, "HSE06-D3(BJ)": 2.25, "rev-vdW-DF2": 2.11, "RPBE": 3.47, "ωB97M-V": 2.39}, {"member": "(111)", "note": "Only a part of the step has a saddle."}], "agreement": {"margin": 0.03, "all methods but CCSD(T) on a cluster and RPBE": {"on_each_member's_sign": {"agree": 2, "disagree": 0}, "on_each_pair's_order": {"agree": 1, "disagree": 0}}, "all methods": {"on_each_member's_sign": {"agree": 2, "disagree": 0}, "on_each_pair's_order": {"agree": 1, "disagree": 0}}, "HSE06-D3(BJ) against r²SCAN+rVV10": {"on_each_member's_sign": {"agree": 2, "disagree": 0}, "on_each_pair's_order": {"agree": 1, "disagree": 0}, "mean_difference": -0.125, "mean_absolute_difference_as_percent_of_the_mean_size": 8.4, "mean_absolute_difference_in_changes_between_members_as_percent_of_their_mean_size": 2.9}, "rev-vdW-DF2 against r²SCAN+rVV10": {"on_each_member's_sign": {"agree": 2, "disagree": 0}, "on_each_pair's_order": {"agree": 1, "disagree": 0}, "mean_difference": -0.105, "mean_absolute_difference_as_percent_of_the_mean_size": 9.0, "mean_absolute_difference_in_changes_between_members_as_percent_of_their_mean_size": 15.8}, "ωB97M-V against r²SCAN+rVV10": {"on_each_member's_sign": {"agree": 2, "disagree": 0}, "on_each_pair's_order": {"agree": 1, "disagree": 0}, "mean_difference": -0.015, "mean_absolute_difference_as_percent_of_the_mean_size": 3.7, "mean_absolute_difference_in_changes_between_members_as_percent_of_their_mean_size": 6.4}, "CCSD(T) on a cluster against r²SCAN+rVV10": {"on_each_member's_sign": {"agree": 2, "disagree": 0}, "on_each_pair's_order": {"agree": 1, "disagree": 0}, "mean_difference": -0.015, "mean_absolute_difference_as_percent_of_the_mean_size": 5.0, "mean_absolute_difference_in_changes_between_members_as_percent_of_their_mean_size": 8.8}, "RPBE against r²SCAN+rVV10": {"on_each_member's_sign": {"agree": 2, "disagree": 0}, "on_each_pair's_order": {"agree": 1, "disagree": 0}, "mean_difference": 1.06, "mean_absolute_difference_as_percent_of_the_mean_size": 70.9, "mean_absolute_difference_in_changes_between_members_as_percent_of_their_mean_size": 7.0}}}, {"quantity": "the largest rise on the whole way from the reactants to the products, any desorption included, in eV", "methods_and_checks": ["Plane-wave PAW DFT on slabs in the DFT code, with no zero-point terms. A learned potential proposed the structures, r²SCAN+rVV10 converged them, and any other method is a single point on those. This sort of step hasn't been checked against measurements. Where 17 of our saddles' energies from the gas were set against experiments, mostly for small molecules on silicon and metals, r²SCAN+rVV10 was off by 0.38 eV on average (70% of their mean size), and too low in 16. On the same structures the error was 0.30 eV (55%) in rev-vdW-DF2, 0.28 eV (51%) in RPBE. RPBE has no dispersion term, so can put a state that dispersion binds, as it does a large adsorbed molecule, far too high. The methods' agreement is therefore also counted without it. A value “on a cluster” is a hybrid's on the slab, corrected to the named method on a cluster that is cut from it, and so isn't independent of that hybrid's."], "members": [{"member": "(001)-2×1", "note": "Its own record lists a doubt.", "r²SCAN+rVV10": 0.64, "CCSD(T) on a cluster": 0.55, "HSE06-D3(BJ)": 0.49, "rev-vdW-DF2": 0.67, "RPBE": 2.4, "ωB97M-V": 0.57}, {"member": "(110)", "r²SCAN+rVV10": 2.35, "CCSD(T) on a cluster": 2.41, "HSE06-D3(BJ)": 2.25, "rev-vdW-DF2": 2.11, "RPBE": 3.65, "ωB97M-V": 2.39}, {"member": "(111)", "note": "Its own record lists a doubt. One of its bonds parts where no saddle was located, so its value may be too low.", "r²SCAN+rVV10": 1.89, "CCSD(T) on a cluster": 1.97, "HSE06-D3(BJ)": 1.76, "rev-vdW-DF2": 1.77, "RPBE": 3.49, "ωB97M-V on a cluster": 1.91}], "agreement": {"margin": 0.03, "all methods but CCSD(T) on a cluster and RPBE and ωB97M-V on a cluster": {"on_each_member's_sign": {"agree": 3, "disagree": 0}, "on_each_pair's_order": {"agree": 3, "disagree": 0}}, "all methods": {"on_each_member's_sign": {"agree": 3, "disagree": 0}, "on_each_pair's_order": {"agree": 3, "disagree": 0}}, "HSE06-D3(BJ) against r²SCAN+rVV10": {"on_each_member's_sign": {"agree": 3, "disagree": 0}, "on_each_pair's_order": {"agree": 3, "disagree": 0}, "mean_difference": -0.127, "mean_absolute_difference_as_percent_of_the_mean_size": 7.8, "mean_absolute_difference_in_changes_between_members_as_percent_of_their_mean_size": 2.9}, "rev-vdW-DF2 against r²SCAN+rVV10": {"on_each_member's_sign": {"agree": 3, "disagree": 0}, "on_each_pair's_order": {"agree": 3, "disagree": 0}, "mean_difference": -0.11, "mean_absolute_difference_as_percent_of_the_mean_size": 8.0, "mean_absolute_difference_in_changes_between_members_as_percent_of_their_mean_size": 15.8}, "ωB97M-V against r²SCAN+rVV10": {"on_each_member's_sign": {"agree": 2, "disagree": 0}, "on_each_pair's_order": {"agree": 1, "disagree": 0}, "mean_difference": -0.015, "mean_absolute_difference_as_percent_of_the_mean_size": 3.7, "mean_absolute_difference_in_changes_between_members_as_percent_of_their_mean_size": 6.4}, "CCSD(T) on a cluster against r²SCAN+rVV10": {"on_each_member's_sign": {"agree": 3, "disagree": 0}, "on_each_pair's_order": {"agree": 3, "disagree": 0}, "mean_difference": 0.0167, "mean_absolute_difference_as_percent_of_the_mean_size": 4.7, "mean_absolute_difference_in_changes_between_members_as_percent_of_their_mean_size": 9.9}, "RPBE against r²SCAN+rVV10": {"on_each_member's_sign": {"agree": 3, "disagree": 0}, "on_each_pair's_order": {"agree": 3, "disagree": 0}, "mean_difference": 1.55, "mean_absolute_difference_as_percent_of_the_mean_size": 95.5, "mean_absolute_difference_in_changes_between_members_as_percent_of_their_mean_size": 26.9}}}, {"quantity": "the saddle's energy from the gas, in eV", "methods_and_checks": ["Plane-wave PAW DFT on slabs in the DFT code, with no zero-point terms. A learned potential proposed the structures, r²SCAN+rVV10 converged them, and any other method is a single point on those. This sort of step hasn't been checked against measurements. Where 17 of our saddles' energies from the gas were set against experiments, mostly for small molecules on silicon and metals, r²SCAN+rVV10 was off by 0.38 eV on average (70% of their mean size), and too low in 16. On the same structures the error was 0.30 eV (55%) in rev-vdW-DF2, 0.28 eV (51%) in RPBE. RPBE has no dispersion term, so can put a state that dispersion binds, as it does a large adsorbed molecule, far too high. The methods' agreement is therefore also counted without it. A value “on a cluster” is a hybrid's on the slab, corrected to the named method on a cluster that is cut from it, and so isn't independent of that hybrid's."], "members": [{"member": "(001)-2×1", "note": "Its own record lists a doubt.", "r²SCAN+rVV10": 0.28, "CCSD(T) on a cluster": 0.07, "HSE06-D3(BJ)": -0.03, "rev-vdW-DF2": 0.32, "RPBE": 2.4, "ωB97M-V": 0.06}, {"member": "(110)", "r²SCAN+rVV10": 1.96, "CCSD(T) on a cluster": 1.96, "HSE06-D3(BJ)": 1.78, "rev-vdW-DF2": 1.64, "RPBE": 3.65, "ωB97M-V": 1.94}, {"member": "(111)", "note": "Only a part of the step has a saddle."}], "agreement": {"margin": 0.03, "all methods but CCSD(T) on a cluster and RPBE": {"on_each_member's_sign": {"agree": 1, "disagree": 0, "too_close_to_tell": 1}, "on_each_pair's_order": {"agree": 1, "disagree": 0}}, "all methods": {"on_each_member's_sign": {"agree": 1, "disagree": 0, "too_close_to_tell": 1}, "on_each_pair's_order": {"agree": 1, "disagree": 0}}, "HSE06-D3(BJ) against r²SCAN+rVV10": {"on_each_member's_sign": {"agree": 1, "disagree": 0, "too_close_to_tell": 1}, "on_each_pair's_order": {"agree": 1, "disagree": 0}, "mean_difference": -0.245, "mean_absolute_difference_as_percent_of_the_mean_size": 21.9, "mean_absolute_difference_in_changes_between_members_as_percent_of_their_mean_size": 7.7}, "rev-vdW-DF2 against r²SCAN+rVV10": {"on_each_member's_sign": {"agree": 2, "disagree": 0}, "on_each_pair's_order": {"agree": 1, "disagree": 0}, "mean_difference": -0.14, "mean_absolute_difference_as_percent_of_the_mean_size": 16.1, "mean_absolute_difference_in_changes_between_members_as_percent_of_their_mean_size": 21.4}, "ωB97M-V against r²SCAN+rVV10": {"on_each_member's_sign": {"agree": 2, "disagree": 0}, "on_each_pair's_order": {"agree": 1, "disagree": 0}, "mean_difference": -0.12, "mean_absolute_difference_as_percent_of_the_mean_size": 10.7, "mean_absolute_difference_in_changes_between_members_as_percent_of_their_mean_size": 11.9}, "CCSD(T) on a cluster against r²SCAN+rVV10": {"on_each_member's_sign": {"agree": 2, "disagree": 0}, "on_each_pair's_order": {"agree": 1, "disagree": 0}, "mean_difference": -0.105, "mean_absolute_difference_as_percent_of_the_mean_size": 9.4, "mean_absolute_difference_in_changes_between_members_as_percent_of_their_mean_size": 12.5}, "RPBE against r²SCAN+rVV10": {"on_each_member's_sign": {"agree": 2, "disagree": 0}, "on_each_pair's_order": {"agree": 1, "disagree": 0}, "mean_difference": 1.91, "mean_absolute_difference_as_percent_of_the_mean_size": 170.1, "mean_absolute_difference_in_changes_between_members_as_percent_of_their_mean_size": 25.6}}}, {"quantity": "the adsorption energy, in eV", "methods_and_checks": ["Plane-wave PAW DFT on slabs in the DFT code, with no zero-point terms. A learned potential proposed the structures, r²SCAN+rVV10 converged them, and any other method is a single point on those. This sort of step hasn't been checked against measurements. Where 17 of our saddles' energies from the gas were set against experiments, mostly for small molecules on silicon and metals, r²SCAN+rVV10 was off by 0.38 eV on average (70% of their mean size), and too low in 16. On the same structures the error was 0.30 eV (55%) in rev-vdW-DF2, 0.28 eV (51%) in RPBE. RPBE has no dispersion term, so can put a state that dispersion binds, as it does a large adsorbed molecule, far too high. The methods' agreement is therefore also counted without it. A value “on a cluster” is a hybrid's on the slab, corrected to the named method on a cluster that is cut from it, and so isn't independent of that hybrid's."], "members": [{"member": "(001)-2×1", "note": "Its own record lists a doubt.", "r²SCAN+rVV10": -0.36, "CCSD(T) on a cluster": -0.48, "HSE06-D3(BJ)": -0.52, "rev-vdW-DF2": -0.35, "RPBE": 0.76, "ωB97M-V": -0.51}, {"member": "(110)", "r²SCAN+rVV10": -0.4, "CCSD(T) on a cluster": -0.46, "HSE06-D3(BJ)": -0.46, "rev-vdW-DF2": -0.47, "RPBE": 0.18, "ωB97M-V": -0.45}, {"member": "(111)", "note": "Its own record lists a doubt.", "r²SCAN+rVV10": -0.31, "CCSD(T) on a cluster": -0.41, "HSE06-D3(BJ)": -0.43, "rev-vdW-DF2": -0.31, "RPBE": 0.18, "ωB97M-V on a cluster": -0.4}], "agreement": {"margin": 0.03, "all methods but CCSD(T) on a cluster and RPBE and ωB97M-V on a cluster": {"on_each_member's_sign": {"agree": 3, "disagree": 0}, "on_each_pair's_order": {"agree": 1, "disagree": 1, "too_close_to_tell": 1}}, "all methods": {"on_each_member's_sign": {"agree": 0, "disagree": 3}, "on_each_pair's_order": {"agree": 0, "disagree": 2, "too_close_to_tell": 1}}, "HSE06-D3(BJ) against r²SCAN+rVV10": {"on_each_member's_sign": {"agree": 3, "disagree": 0}, "on_each_pair's_order": {"agree": 1, "disagree": 1, "too_close_to_tell": 1}, "mean_difference": -0.113, "mean_absolute_difference_as_percent_of_the_mean_size": 31.8, "mean_absolute_difference_in_changes_between_members_as_percent_of_their_mean_size": 111.1}, "rev-vdW-DF2 against r²SCAN+rVV10": {"on_each_member's_sign": {"agree": 3, "disagree": 0}, "on_each_pair's_order": {"agree": 3, "disagree": 0}, "mean_difference": -0.02, "mean_absolute_difference_as_percent_of_the_mean_size": 7.5, "mean_absolute_difference_in_changes_between_members_as_percent_of_their_mean_size": 88.9}, "ωB97M-V against r²SCAN+rVV10": {"on_each_member's_sign": {"agree": 2, "disagree": 0}, "on_each_pair's_order": {"agree": 0, "disagree": 1}, "mean_difference": -0.1, "mean_absolute_difference_as_percent_of_the_mean_size": 26.3, "mean_absolute_difference_in_changes_between_members_as_percent_of_their_mean_size": 250.0}, "CCSD(T) on a cluster against r²SCAN+rVV10": {"on_each_member's_sign": {"agree": 3, "disagree": 0}, "on_each_pair's_order": {"agree": 2, "disagree": 0, "too_close_to_tell": 1}, "mean_difference": -0.0933, "mean_absolute_difference_as_percent_of_the_mean_size": 26.2, "mean_absolute_difference_in_changes_between_members_as_percent_of_their_mean_size": 66.7}, "RPBE against r²SCAN+rVV10": {"on_each_member's_sign": {"agree": 0, "disagree": 3}, "on_each_pair's_order": {"agree": 1, "disagree": 1, "too_close_to_tell": 1}, "mean_difference": 0.73, "mean_absolute_difference_as_percent_of_the_mean_size": 204.7, "mean_absolute_difference_in_changes_between_members_as_percent_of_their_mean_size": 700.0}}}, {"quantity": "the reaction energy, in eV", "methods_and_checks": ["Plane-wave PAW DFT on slabs in the DFT code, with no zero-point terms. A learned potential proposed the structures, r²SCAN+rVV10 converged them, and any other method is a single point on those. This sort of step hasn't been checked against measurements. Where 17 of our saddles' energies from the gas were set against experiments, mostly for small molecules on silicon and metals, r²SCAN+rVV10 was off by 0.38 eV on average (70% of their mean size), and too low in 16. On the same structures the error was 0.30 eV (55%) in rev-vdW-DF2, 0.28 eV (51%) in RPBE. RPBE has no dispersion term, so can put a state that dispersion binds, as it does a large adsorbed molecule, far too high. The methods' agreement is therefore also counted without it. A value “on a cluster” is a hybrid's on the slab, corrected to the named method on a cluster that is cut from it, and so isn't independent of that hybrid's."], "members": [{"member": "(001)-2×1", "note": "Its own record lists a doubt.", "r²SCAN+rVV10": -0.56, "CCSD(T) on a cluster": -0.83, "HSE06-D3(BJ)": -0.73, "rev-vdW-DF2": -0.52, "RPBE": 0.43, "ωB97M-V": -0.76}, {"member": "(110)", "r²SCAN+rVV10": -0.21, "HSE06-D3(BJ)": -0.24, "rev-vdW-DF2": -0.44, "RPBE": 0.38, "ωB97M-V": -0.28}, {"member": "(111)", "note": "Its own record lists a doubt.", "r²SCAN+rVV10": 0.01, "CCSD(T) on a cluster": -0.17, "HSE06-D3(BJ)": -0.14, "rev-vdW-DF2": -0.03, "RPBE": 0.8, "ωB97M-V on a cluster": -0.12}], "agreement": {"margin": 0.03, "all methods but CCSD(T) on a cluster and RPBE and ωB97M-V on a cluster": {"on_each_member's_sign": {"agree": 2, "disagree": 0, "too_close_to_tell": 1}, "on_each_pair's_order": {"agree": 3, "disagree": 0}}, "all methods": {"on_each_member's_sign": {"agree": 0, "disagree": 3}, "on_each_pair's_order": {"agree": 2, "disagree": 1}}, "HSE06-D3(BJ) against r²SCAN+rVV10": {"on_each_member's_sign": {"agree": 2, "disagree": 0, "too_close_to_tell": 1}, "on_each_pair's_order": {"agree": 3, "disagree": 0}, "mean_difference": -0.117, "mean_absolute_difference_as_percent_of_the_mean_size": 44.9, "mean_absolute_difference_in_changes_between_members_as_percent_of_their_mean_size": 24.6}, "rev-vdW-DF2 against r²SCAN+rVV10": {"on_each_member's_sign": {"agree": 2, "disagree": 0, "too_close_to_tell": 1}, "on_each_pair's_order": {"agree": 3, "disagree": 0}, "mean_difference": -0.0767, "mean_absolute_difference_as_percent_of_the_mean_size": 39.7, "mean_absolute_difference_in_changes_between_members_as_percent_of_their_mean_size": 47.4}, "ωB97M-V against r²SCAN+rVV10": {"on_each_member's_sign": {"agree": 2, "disagree": 0}, "on_each_pair's_order": {"agree": 1, "disagree": 0}, "mean_difference": -0.135, "mean_absolute_difference_as_percent_of_the_mean_size": 35.1, "mean_absolute_difference_in_changes_between_members_as_percent_of_their_mean_size": 37.1}, "RPBE against r²SCAN+rVV10": {"on_each_member's_sign": {"agree": 0, "disagree": 2, "too_close_to_tell": 1}, "on_each_pair's_order": {"agree": 2, "disagree": 1}, "mean_difference": 0.79, "mean_absolute_difference_as_percent_of_the_mean_size": 303.8, "mean_absolute_difference_in_changes_between_members_as_percent_of_their_mean_size": 70.2}, "CCSD(T) on a cluster against r²SCAN+rVV10": {"on_each_member's_sign": {"agree": 1, "disagree": 0, "too_close_to_tell": 1}, "on_each_pair's_order": {"agree": 1, "disagree": 0}, "mean_difference": -0.225, "mean_absolute_difference_as_percent_of_the_mean_size": 78.9, "mean_absolute_difference_in_changes_between_members_as_percent_of_their_mean_size": 15.8}}}]}